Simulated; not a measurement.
{"subject": "Diffusion of one Ag adatom on Au(111) under 3% of biaxial compression", "series": ["Adatoms on Au(111) under 3% of biaxial compression, in which the adatom changes", "Ag adatoms on Au(111), under strain, in which the biaxial strain changes"], "substrate": "The cell has Au₆₄ and one adatom, in 11.25 × 11.25 Å at 60°, and is 22.6 Å high. It was cut from the fcc crystal (a = 4.101 Å in r²SCAN+rVV10), with close-packed rows along x, and its lowest 32 atoms are held. The clean slab was relaxed in each semilocal method, also from one random shake, which found nothing lower by over 0.02 eV. No other reconstruction was tried, whatever the real face does.", "method": {"r²SCAN+rVV10": "Plane-wave PAW in the DFT code, with a cutoff of 450 eV (the middle of a smooth one), 3 × 3 k-points centred on Γ, Gaussian smearing of 0.15 eV extrapolated to zero, and a dipole correction. Sites and saddles were run without spin, unless a test of each found a lower magnetic state. Each site and saddle is converged to 0.03 eV/Å on DFT's own forces, and each saddle's DFT curvature along its path is negative or nearly zero, unless a doubt says otherwise. Forces had an SCF tolerance of 1e-6 eV an atom, which is looser than the default. Each energy had the default, and the program's search for lower electronic states.", "PBEsol": "Converged in the same way at its own lattice constant (-0.4%), with a cutoff of 420 eV. Its points began at r²SCAN+rVV10's, and it had no search of its own for other sites or paths.", "RPBE": "Converged in the same way at its own lattice constant (+2.4%), with a cutoff of 420 eV. Its points began at r²SCAN+rVV10's, and it had no search of its own for other sites or paths.", "search": "The learned potential PET-MAD-S v1.6.0, corrected to this case's 9 r²SCAN+rVV10 points, proposed the structures. From 6 unlike places it found 2 sites and traced 1 path between sites, and 4 exchanges with one surface atom, of which DFT followed the lowest if it came within about 0.6 eV of the hops. Every energy here is DFT's, but which sites a saddle joins, and the stability of each point in other directions, rest on that corrected potential. An exchange that DFT didn't follow can still end far below the adatom's lowest site.", "left_out": "The energies have no zero-point or thermal part, and no spin–orbit coupling. The cell is neutral, and the surface has no defects but those named."}, "known_errors": ["No measurement on a strained, capped, alloyed or partly covered metal was compared. Against 87 measured barriers on flat faces, mostly of metals, r²SCAN+rVV10's median error is 26% (0.08 eV), more often too high than too low, which misses our mark of 20%. Between cases that share an adatom or a substrate and differ by over 0.1 eV, it has the right order in 169 of 186 pairs, with a mean error of 47% of the mean difference. The measurements have errors too, and those of different laboratories sometimes differ severalfold. On the 67 that all three have, the median errors are 25% in r²SCAN+rVV10, 26% in PBEsol and 19% in RPBE.", "Against 26 measured adsorption energies of metal atoms, nearly all on metals, r²SCAN+rVV10's median error is 26% (0.53 eV; always guessing the measured median gives 15%), and it binds too strongly in 21. That misses our mark of 10%.", "A harder search from other starts, begun on another potential, was made for 24 random cases of this sort. It changed none of 31 barriers by over 0.03 eV, and 2 more had a value in only one of the searches. Rearranged structures are only met by chance, and it met one over 0.1 eV below the usual search's lowest in 1 of those cases. In one its lowest site was 1.6 eV (20%) higher.", "In 15 random cases on flat metals, two more layers with a finer k-mesh and more vacuum changed barriers by a mean of 0.01 eV (2% of their mean size) and at most 0.03 eV, and adsorption energies by a mean of 0.04 eV (1% or less of their mean size) and at most 0.14 eV. In 1 case the larger cell gave no barrier. In one more the two cells' lowest sites were unlike structures, 2.8 eV apart.", "In 11 random cases on flat metals, a wider cell changed barriers by a mean of 0.01 eV (3% of their mean size) and at most 0.07 eV, and adsorption energies by a mean of 0.04 eV (1% of their mean size) and at most 0.11 eV. In one more the two cells' lowest sites were unlike structures, 1.1 eV apart."], "meanings": "An adsorption energy is from the clean slab and the free atom, and is negative where the atom binds. A barrier for hopping is the highest saddle on the lowest route that was found from the adatom's lowest site to a copy of it, less that site's energy. A structure counts as rearranged, and not as a site, if an atom of the slab has left its place, or if the adatom lies over 2 Å below where it would touch the slab from above (by covalent radii).", "energies_eV": {"barrier for hopping, in the easiest direction": {"r²SCAN+rVV10": 0.038, "PBEsol": 0.061, "RPBE": 0.034}, "adsorption energy": {"r²SCAN+rVV10": -2.527, "PBEsol": -2.362, "RPBE": -1.638}}, "agreement_between_methods": ["The barrier for hopping spans 0.027 eV among these 3 methods, or 61% of their mean size.", "The adsorption energy spans 0.889 eV among these 3 methods, or 41% of their mean size.", "They agree on the sign of each energy that more than one of them gives."], "rates_per_second": {"about": "At 25, 100, 250 and 400 °C, for crossing one copy of that saddle from the site that its barrier counts from, by transition-state theory with no tunnelling or recrossing. Every method takes r²SCAN+rVV10's prefactors, which treat the adatom alone, on a held slab, as a quantum harmonic oscillator. The prefactors haven't been checked against measurements, and an error of 0.1 eV in a barrier changes a rate 49-fold at 25 °C and 5.6-fold at 400 °C.", "hopping, in the easiest direction": {"prefactor": "1.4e12, 1.4e12, 1.4e12, 1.4e12 (from vibrations of 1.8, 1.9 and 4.1 THz at the site, and 2.4 and 4.2 THz across the saddle)", "note": "The barrier is under 3 kT from 25 °C in r²SCAN+rVV10, PBEsol and RPBE. The motion is then no longer by separate hops, and the rate is only a scale.", "r²SCAN+rVV10": "3.2e11, 4.3e11, 6.1e11, 7.3e11", "PBEsol": "1.3e11, 2.1e11, 3.6e11, 4.9e11", "RPBE": "3.8e11, 4.9e11, 6.6e11, 7.9e11", "fastest_over_slowest": "2.9, 2.3, 1.8, 1.6"}}, "routes_in_r²SCAN+rVV10": {"barrier for hopping, in the easiest direction": "Routes of this height span the whole plane. On the corrected potential one of them has 2 moves, of 1.6 and 1.6 Å, and advances by (2.8, 0.0) Å."}, "sites_and_saddles_in_r²SCAN+rVV10": {"lowest site": {"place": "an fcc hollow (above no atom of the second layer)", "nearest_neighbours_A": "3 Au at 2.72", "height_over_the_clean_slab's_outermost_atom_A": 2.13, "most_displaced_atom_of_the_slab": "Au, by 0.05 Å", "adatom's_Bader_charge_e": 0.29, "adatom's_Hirshfeld_moment_muB": 0.0, "change_in_the_work_function_eV": -0.6, "atoms_around_the_adatom_A": "Ag 0.00 0.00 0.00; Au 0.01 1.66 -2.16; Au -1.44 -0.84 -2.16; Au 1.45 -0.83 -2.15; Au -2.81 1.62 -2.11; Au 2.83 1.62 -2.11; Au 0.01 -3.26 -2.11"}, "saddle of the hop": {"energy_over_the_lowest_site_eV": 0.038, "place": "a bridge", "nearest_neighbours_A": "2 Au at 2.67, 1 Au at 3.06, 1 Au at 3.08", "height_over_the_clean_slab's_outermost_atom_A": 2.1, "most_displaced_atom_of_the_slab": "Au, by 0.19 Å", "adatom's_Bader_charge_e": 0.29, "adatom's_Hirshfeld_moment_muB": 0.0, "change_in_the_work_function_eV": -0.58, "adatom's_rough_share_of_the_motion_along_the_path": 0.96, "atoms_around_the_adatom_A": "Ag 0.00 0.00 0.00; Au 0.73 1.28 -2.22; Au -0.75 -1.28 -2.22; Au 2.07 -1.20 -1.91; Au -2.08 1.20 -1.93; Au 3.53 1.23 -2.08; Au 0.70 -3.68 -2.08; Au -0.72 3.68 -2.07; Au -3.55 -1.22 -2.07"}, "other site 1": {"energy_over_the_lowest_site_eV": 0.001, "place": "an hcp hollow (above an atom of the second layer)", "nearest_neighbours_A": "1 Au at 2.72, 2 Au at 2.73", "height_over_the_clean_slab's_outermost_atom_A": 2.14, "most_displaced_atom_of_the_slab": "Au, by 0.04 Å", "adatom's_Bader_charge_e": 0.29, "adatom's_Hirshfeld_moment_muB": 0.0, "change_in_the_work_function_eV": -0.6, "atoms_around_the_adatom_A": "Ag 0.00 0.00 0.00; Au -1.44 0.83 -2.16; Au 1.44 0.83 -2.16; Au 0.00 -1.66 -2.16; Au 0.00 3.25 -2.10; Au 2.82 -1.63 -2.10; Au -2.82 -1.63 -2.10"}}, "clean_surface": {"work_function_eV": {"r²SCAN+rVV10": 5.29, "PBEsol": 5.27, "RPBE": 5.06}, "top_layer's_d_band_centre_from_the_Fermi_level_eV": {"r²SCAN+rVV10": {"Au": -3.7}}}, "free_atom": {"moment_muB": {"r²SCAN+rVV10": 1.0, "PBEsol": 1.0, "RPBE": 1.0}}, "run_times": ["r²SCAN+rVV10 relaxation of a bulk metal in the DFT code (1 atoms): 8 s on 8 vCPUs (AMD EPYC).", "r²SCAN+rVV10 relaxation of a clean slab (64 atoms): 347 s on 16 vCPUs (AMD EPYC).", "search for sites and paths on the learned potential PET-MAD-S v1.6.0 (65 atoms): 145 s on 8 vCPUs (AMD EPYC).", "r²SCAN+rVV10 single points that steer the search in the DFT code, 2 runs (65 atoms): 9 to 15 s each on one H100.", "search for sites and paths on the learned potential PET-MAD-S v1.6.0, corrected to the DFT points so far, 2 runs (65 atoms): 166 to 254 s each on 8 vCPUs (AMD EPYC, Intel Xeon).", "r²SCAN+rVV10 points that settle a minimum, and its search for lower states, in the DFT code, 2 runs (65 atoms): 44 to 47 s each on one H100.", "r²SCAN+rVV10 points that settle a saddle, and its search for lower states, in the DFT code (65 atoms): 53 s on one H100.", "r²SCAN+rVV10 single point of a clean slab, with the search for lower states, in the DFT code (64 atoms): 817 s on 16 vCPUs (AMD EPYC 9755).", "r²SCAN+rVV10 states of a free atom in the DFT code (1 atoms): 28 s on 8 vCPUs (AMD EPYC).", "r²SCAN+rVV10 single points for the adatom's vibrations in the DFT code, 2 runs (65 atoms): 24 to 32 s each on one H100.", "PBEsol relaxation of a bulk metal in the DFT code (1 atoms): 7 s on 8 vCPUs (AMD EPYC).", "PBEsol relaxation of a clean slab, 2 runs (64 atoms): 80 to 748 s each on 16 vCPUs (Intel Xeon).", "PBEsol single point of a clean slab, with the search for lower states, in the DFT code (64 atoms): 280 s on 16 vCPUs (AMD EPYC).", "PBEsol states of a free atom in the DFT code (1 atoms): 9 s on 8 vCPUs (AMD EPYC).", "PBEsol points that settle a saddle, and its search for lower states, in the DFT code (65 atoms): 41 s on one H100.", "PBEsol points that settle a minimum, and its search for lower states, in the DFT code, 2 runs (65 atoms): 25 to 37 s each on one H100.", "RPBE relaxation of a bulk metal in the DFT code (1 atoms): 7 s on 8 vCPUs (AMD EPYC).", "RPBE relaxation of a clean slab, 2 runs (64 atoms): 30 to 313 s each on 16 vCPUs (Intel Xeon).", "RPBE single point of a clean slab, with the search for lower states, in the DFT code (64 atoms): 246 s on 16 vCPUs (Intel Xeon).", "RPBE states of a free atom in the DFT code (1 atoms): 10 s on 8 vCPUs (AMD EPYC).", "RPBE points that settle a saddle, and its search for lower states, in the DFT code (65 atoms): 31 s on one H100.", "RPBE points that settle a minimum, and its search for lower states, in the DFT code, 2 runs (65 atoms): 25 to 35 s each on one H100."]}